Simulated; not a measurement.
{"formula": "Mg4ZnSe5", "space_group": "R3m", "property": "point defect", "of": {"defect": "V on Mg's site", "site": ["Mg", "3a", 0, 0, 0.4011]}, "method": {"name": "r²SCAN+rVV10 supercell at one k-point, searched from several starting structures in PBEsol, corrected for its size, and set against HSE06's band edges", "program": "VASP 6.6.1, with our DFT code for the band edges and the permittivity, and pydefect 0.10.1 for the correction", "known_error": "Twenty-nine levels of Ti to Cu, nearly all in tetrahedral semiconductors, were 0.2 eV from measured ones on average, but both in gaps of over 3.5 eV were 0.8 too high; formation energies were 0.5 eV off for Schottky and Frenkel pairs, nearly all in halides, and a like calculation of neutral oxygen vacancies was 0.8 eV off."}, "notes": ["Charges from +3 to −1 were calculated, in a supercell of 70 atoms whose images lie 11.0 Å apart. There, at one mean-value k-point, away from Γ, VASP relaxed 30 defect structures with PBEsol, and then, with r²SCAN+rVV10, the best at each charge that the defect held. A relaxation stops, often at its first step in the second functional, once it is predicted to gain under 4 meV more in the first or 8 meV in the second, and that gain is counted. One that runs out of steps may have up to 50 meV left. The size correction (after Kumagai and Oba) uses a static permittivity of 7.0 to 7.3 by axis. Of three sites it is on the one that is lowest at a charge of +3, by 0.06 and 0.27 eV in PBEsol. Its other charges were started only there, and on another site its levels may differ. Of the four sites that Mg has, only three were calculated.", "The remaining notes are on the crystal's structure and ground state.", "The gap in r²SCAN+rVV10 is typically 20 to 30% too narrow, by our tests."], "caution": "Some of these results are doubtful; see the notes after them.", "values": {"host_band_gap_eV": 3.05, "stable_charges": [2, 1, 0], "transition_levels": [{"charges": "+2/+1", "above_valence_band_eV": 0.04, "below_conduction_band_eV": 3.01}, {"charges": "+1/0", "above_valence_band_eV": 1.82, "below_conduction_band_eV": 1.23}], "formation_energy_with_fermi_level_at_valence_band_top_eV": {"+3": -0.3, "+2": -0.64, "+1": -0.6, "0": 1.22, "-1": 4.74}, "formation_energy_with_fermi_level_in_mid_gap_eV": 0.93, "growth_for_these_energies": {"favours_the_defect": "most", "chemical_potentials_from_elements_at_0_K_eV": {"V": -0.47, "Mg": -1.29}, "in_equilibrium_with": ["the phases into which the crystal would decompose, in its place", "solid MgSe from the Materials Project", "solid VSe from the Materials Project"]}, "unpaired_electrons": {"+2": 1, "+1": 2, "0": 3}, "capture_of_a_carrier": {"charge_before": 0, "captures": "hole", "zero_phonon_line_eV": 1.82, "relaxation_energy_eV": 0.46, "mean_phonon_energy_meV": 26, "huang_rhys_factor": 17.6, "classical_barrier_to_nonradiative_capture_eV": 1.0, "emission_peak_if_radiative_eV": 1.36, "emission_width_at_300_K_eV": 0.38}}, "structure": {"cell": {"a": 4.146, "c": 50.966}, "sites": [["Mg", "3a", 0, 0, 0], ["Mg", "3a", 0, 0, 0.1979], ["Mg", "3a", 0, 0, 0.4011], ["Mg", "3a", 0, 0, 0.5989], ["Zn", "3a", 0, 0, 0.7994], ["Se", "3a", 0, 0, 0.1475], ["Se", "3a", 0, 0, 0.3508], ["Se", "3a", 0, 0, 0.5486], ["Se", "3a", 0, 0, 0.7514], ["Se", "3a", 0, 0, 0.9497]], "relaxed_in": "r²SCAN+rVV10", "starting_structure": "a calculated one from the Alexandria database"}, "ground_state": {"method": "r²SCAN+rVV10", "program": "our DFT code", "energy_above_hull_meV_per_atom": 30, "magnetic_order": "none"}, "notes_on_the_results": {"notes": ["Aligned by the mean electrostatic potential, HSE06's valence-band top lies 0.35 eV below r²SCAN+rVV10's, and its conduction-band bottom 0.17 eV above r²SCAN+rVV10's, whose gap is 2.53 eV with the supercell's settings. Unless it is said below, a deep level stays put while those edges move, so its depth changes by that edge's shift.", "No negative state was found to be stable in the gap (though the crossing (0/−1) lies only 0.47 eV inside the conduction band).", "At a charge of +2, with one unpaired electron and 83% of the atoms' spin on one V, it has 4 Se at 2.38 Å, where Mg had 4 Se at 2.55 Å. At a charge of +1, with two unpaired electrons and 92% of the atoms' spin on one V, it has 4 Se at 2.46 Å, where Mg had 4 Se at 2.55 Å. At a charge of 0, with three unpaired electrons and 95% of the atoms' spin on one V, it has 4 Se at 2.55 Å, where Mg had 4 Se at 2.55 Å.", "These energies put the crystal 30 meV per atom above its competing phases of other formulas, which is within the functional's error, so it is taken as level with them, which narrows the chemical potentials' range or fixes them.", "At a charge of 0 the defect can capture a hole from the valence-band top, which frees 1.82 eV. The atoms then move, by 3.1 amu^½ Å in mass-weighted distance, and give 0.46 eV to phonons, so the emission peaks at 1.36 eV. Of that relaxation, 0.10 eV is the correction for the cell's size, mostly for the ions' polarisation beyond it. The motion and its forces are only those within the cell. By the forces that set off that motion, the phonons' mean energy is 26 meV, and so the Huang–Rhys factor is 18. That makes the band 0.26 eV wide at half its height in the cold, and 0.38 eV at 300 K. The two states' parabolas cross 1.00 eV up, which is the classical barrier to capture without light. Any error in HSE06's gap passes into these energies. Stiff modes rule the phonons' mean energy, so the Huang–Rhys factor is a lower bound. This isn't the light of a transition within V's own d or f shells, which wasn't calculated. In our tests in GaN, this method's emission peaks were 0.15 to 0.9 eV too low.", "Where V has a partly filled d or f shell, its levels are less sure, since r²SCAN misplaces such a shell. That near the valence-band top, and at so high a charge, (+2/+1) may not lie in the gap at all, given the error of the correction for the cell's size.", "With the Fermi level less than 0.60 eV above the valence-band top its energy is below zero, so it would form until it had pushed the Fermi level back.", "At a charge of +3, where it isn't stable, the last carriers may be the band's own, which only so small a cell holds near the defect. The size correction reaches 1.6 eV, so the energy at a charge of +3 is less sure. The level (+2/+1) lies inside r²SCAN's own valence band, and would leave the gap if it moved with that edge to HSE06's. Only the nearest neighbours are listed, so longer bonds may be left out. HSE06 often makes so wide a gap too narrow, by a few tenths of an eV or, in the widest, by over 2 eV, so levels may lie further from one edge or both than is given, and one just inside the true gap may be missed. The edges' error also passes into the formation energies of charged states, and of those with a shallow or localised carrier."]}, "run_times": {"this_property": ["Our DFT code, r²SCAN single point, 2 runs (10 atoms): 6 s (49 k-points) and 10 s (196 k-points) on 4 vCPUs (AMD EPYC 9R45).", "Our DFT code, r²SCAN single point with band energies, 3 runs (10 atoms): from 6 s (49 k-points, bands at 3 k-points) to 13 s (49 k-points, bands at 28 k-points) on 4 vCPUs, summing to 28 s.", "Our DFT code, HSE06 single point (10 atoms, 49 k-points): 31 s on 16 vCPUs (Intel Xeon).", "Our DFT code, r²SCAN DFPT Γ-point phonons, permittivity and Born charges with their ground state (10 atoms, 100 k-points, further k-points of its own for the field's response): 3.6 min on 4 vCPUs (Intel Xeon).", "pydefect, finite-size charge corrections, 31 runs: 2 to 3 s each on 4 vCPUs, summing to 67 s.", "Its runs, timed or not, include those on the perfect crystal, and any on an element, but not those behind its hull of competing phases."]}}